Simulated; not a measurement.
{"formula": "LaO(NO3)", "space_group": "Pmmn", "property": "spin–orbit splittings at the band edges", "method": {"name": "r²SCAN with spin–orbit coupling", "program": "dft", "known_error": "In our tests on 11 semiconductors with no atom heavier than tellurium, r²SCAN's split-off energies were typically 5% under the measured ones (in Carrier and Wei, arXiv:cond-mat/0403409), while its gaps are usually too narrow, and its spin splittings have had only one test against measurement (Sakano et al., arXiv:1205.3005)."}, "notes": ["The bands, and so the gap, were made self-consistent with spin–orbit coupling, with no atom moved.", "The crystal has an inversion, which with time reversal keeps every level twofold, so no band's spins are split.", "Coordinates of k are in the reciprocal axes of the conventional cell.", "The remaining notes are on the crystal's structure and ground state.", "The gap in r²SCAN is typically 20 to 30% too narrow, by our tests."], "caution": "The crystal's structure or ground state is in some doubt; see the notes after the results.", "structure": {"origin_choice": 2, "cell": {"a": 4.025, "b": 4.77, "c": 8.069}, "sites": [["La", "2a", 0.25, 0.25, 0.1307], ["N", "2a", 0.25, 0.25, 0.6308], ["O", "2a", 0.25, 0.25, 0.4794], ["O", "2b", 0.25, 0.75, 0.0272], ["O", "4e", 0.25, 0.024, 0.7115]], "relaxed_in": "r²SCAN", "starting_structure": "a calculated one from the Materials Project"}, "values": {"r²SCAN_gap_without_the_coupling_eV": 3.0, "r²SCAN_gap_with_the_coupling_eV": 3.0, "valence_top_at": "zone-boundary point k = (0, 0, 0.5)", "conduction_bottom_at": "Γ", "valence_spin_splitting_meV": 0, "valence_spin_splitting_coefficient_α_eV_Å": 0, "conduction_spin_splitting_meV": 0, "conduction_spin_splitting_coefficient_α_eV_Å": 0}, "ground_state": {"method": "r²SCAN", "program": "dft", "energy_above_hull_meV_per_atom": 40, "magnetic_order": "none"}, "notes_on_the_results": {"notes": ["Without the coupling, neither edge is a threefold level that lies clear of the other bands, so no split-off energy is given.", "The remaining notes are on the crystal's structure and ground state.", "The crystal lies 40 meV per atom above another structure of this formula, one built by analogy with a form of YNO₄, in space group Pcca."]}, "run_times": {"this_property": ["r²SCAN+SOC single point with band energies (12 atoms, 72 k-points, with a search for the band edges over many further k-points): 8 s on 16 vCPUs (AMD EPYC)."]}}